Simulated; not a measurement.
{"film": "amorphous In–Ga–Zn oxide (In:Ga:Zn = 3:1:1)", "defect": "an oxygen vacancy", "method": "Plane-wave PAW DFT in VASP 6.6.1, with the potentials In_d, Ga_d_GW, Zn, O and H, at 450 eV, in a periodic amorphous cell of about 72 metal atoms, made self-consistent at the one k-point (¼, ¼, ¼). Each run begins with a rough one in PBEsol, which in a charged cell gives a BRMIX warning, as it starts from neutral atoms. Every run is a single point at a structure that r²SCAN relaxed in our DFT code, in a cell that a learned potential had quenched. A defect's structure is a minimum from a search about one site. It needn't be the lowest there, nor its charge the stable one. The cell has one defect for about 100 O, and a uniform background cancels any charge. Its O are matched to the perfect film's by the least movement, which also names any vacant site, and a distance from the defect is from the nearest of that site and its H. r²SCAN and LAK are meta-GGAs, and HSE06 is a screened hybrid. A quadrupole coupling, as NMR sees it, is C_Q = eQV_zz/h, where V_zz is the largest principal value in size of the electric field gradient at the nucleus, with the atoms at rest and no spin. η is that tensor's asymmetry, from 0 to 1, and near 1 the sign of C_Q means little. Q is 2.85783 for ²H, −25.58 for ¹⁷O, 772 for ¹¹⁵In, 107 for ⁷¹Ga and 122 for ⁶⁷Zn, in mb (Pyykkö, Mol. Phys. 116, 1328, 2018), the last good to 8%. The cores are frozen, so their polarisation is left out. The atoms described are any H, any hydroxyl's O, the nearest metal to any H on metal and, where electrons are trapped, the nearby metal or pair of metals whose spheres gain most s electrons in r²SCAN. Beside an H, those must also match the metals that hold the electrons in our DFT code. If that leaves no O or no metal, the most changed one is added, which is that within 4 Å whose 1s level the defect moves most, up or down. In, Ga and Zn count as bonded to O within 2.65, 2.35 and 2.5 Å, and to H within 2.45, 2.2 and 2.25, and H to O within 1.3.", "film's_making": "The film is modelled by 8 cubic, periodic and stoichiometric cells of 168 atoms, with no surface and no hydrogen of their own. A learned potential cooled each from a melt, at 10 K/ps from 1,900 to 700 K, at no pressure. r²SCAN relaxed the cells to zero pressure, though a cube keeps a shear stress of about 1 GPa, and aged them: it put a vacancy (neutral, and +2) or a proton at each O, or a hydride beside each metal atom, relaxed, undid that and relaxed again, and kept any form that was over 0.04 eV lower with no O–O or metal–metal bond. A wider search can still find lower ones. A sputtered or ALD film isn't made so, and its structure may differ.", "known_errors": "Against PySCF's r²SCAN with all electrons in 11 small molecules, the gradients at In, Ga and Zn were on average 10 to 12% too small with the usual potentials, and 2 to 4% with semicore ones, which free the next s and p shells. With either they were about 4% too small at O, and 3% too large at H. In four cells of amorphous InGaZnO₄, semicore potentials raised In's by 10%, Ga's by 9% and Zn's by 4%. No value here is corrected for that. In five defects' cells with the usual potentials, a cutoff of 600 eV or four k-points moved an element's in r²SCAN by under 1% on average. No larger cell was tried, and no second code has repeated a film.", "lab_check": "Against seven measured couplings of Zn, Ga and O in crystalline oxides and hydroxides, r²SCAN's median miss was 20%, which misses our bar of 15%, LAK's 20% and HSE06's 18%. r²SCAN's were 20 to 26% too small at three Ga, 43% at the one Zn, and up to 17% too large at three O. With semicore potentials, which we tried afterwards, its median miss was 18%. We found none at In or H, or in a film.", "series": "Quadrupole couplings: oxygen vacancies in amorphous In–Ga–Zn oxide (In:Ga:Zn = 3:1:1)", "cell": {"name": "cell 5, site 99", "atoms_with_no_defect": "In42 Ga14 Zn14 O98", "side_Å": 13.07, "film's_density_g/cm³": 6.27}, "charge": "0", "metals_about_the_vacant_site_in_the_perfect_film": "In3Zn", "atoms_within_4_Å_of_the_defect_or_described_below,_by_their_numbers_in_this_cell,_xyz_in_Å": "the vacant site: 0.00 0.00 0.00; In 16: 1.73 0.58 -0.02; In 34: -0.51 1.80 1.00; Zn 61: -0.13 -1.87 1.53; In 40: -0.10 -1.66 -1.76; O 139: 0.54 -2.60 -0.03; O 166: 1.88 -0.49 -1.84; O 111: -2.13 -1.35 -1.15; O 89: -2.46 1.17 0.57; Ga 44: -2.63 0.46 -1.10; O 112: -1.49 1.25 -2.30; O 136: -1.68 -1.09 2.26; O 122: 2.88 -0.30 1.49; O 120: 0.59 1.75 2.77; O 163: 0.80 2.41 -2.50; O 81: 0.69 -1.78 3.28; O 143: 3.16 2.11 -0.17; O 147: -0.08 -0.91 -3.73; In 9: 1.90 0.06 3.43", "nuclei": [{"nucleus": "¹⁷O of atom 139", "is": "the most changed O within 4 Å", "neighbours_(and_how_many_O_each_metal_has)": "Zn at 1.84 Å (3 O), Zn at 1.89 Å (4 O), In at 2.07 Å (5 O)", "from_the_defect_Å": 2.65, "in_the_perfect_film": "Zn at 1.84 Å (4 O), Zn at 1.89 Å (4 O), In at 2.09 Å (6 O)", "moved_from_there_Å": 0.1, "in_the_perfect_film_in_r²SCAN": {"C_Q_MHz": 4.2, "η": 0.42}, "C_Q_MHz": {"r²SCAN": 5.14, "LAK": 4.72, "HSE06": 5.35}, "η": {"r²SCAN": 0.13, "LAK": 0.15, "HSE06": 0.11}}, {"nucleus": "¹¹⁵In of atom 16", "is": "a metal with a share of the trapped electrons", "neighbours": "O at 2.09, 2.10 and 2.11 Å; nearest metal In at 2.74 Å", "from_the_defect_Å": 1.82, "in_the_perfect_film": "O at 2.06, 2.08, 2.10, 2.14 and 2.26 Å; nearest metal Zn at 3.02 Å", "moved_from_there_Å": 0.36, "s_electrons_gained_in_r²SCAN": 0.14, "in_the_perfect_film_in_r²SCAN": {"C_Q_MHz": -163, "η": 0.97}, "C_Q_MHz": {"r²SCAN": -198, "LAK": -216, "HSE06": -217}, "η": {"r²SCAN": 0.58, "LAK": 0.54, "HSE06": 0.56}}, {"nucleus": "¹¹⁵In of atom 34", "is": "a metal with a share of the trapped electrons", "neighbours": "O at 2.09, 2.10 and 2.11 Å; nearest metal In at 2.74 Å", "from_the_defect_Å": 2.12, "in_the_perfect_film": "O at 2.08, 2.11, 2.15, 2.18 and 2.22 Å; nearest metal In at 3.14 Å", "moved_from_there_Å": 0.24, "s_electrons_gained_in_r²SCAN": 0.1, "in_the_perfect_film_in_r²SCAN": {"C_Q_MHz": 366, "η": 0.44}, "C_Q_MHz": {"r²SCAN": 252, "LAK": 254, "HSE06": 266}, "η": {"r²SCAN": 0.36, "LAK": 0.25, "HSE06": 0.34}}], "other_atoms_within_4_Å": {"columns": "the atom (and its neighbours), its distance from the defect in Å, C_Q in MHz in the perfect film in r²SCAN, the same here in r²SCAN, LAK and HSE06, and η here in r²SCAN", "rows": ["Zn 61 (3 O, was 4 O) 2.42 30.9 53.7 54.4 54.3 0.48", "In 40 (5 O, was 6 O) 2.43 -190 -240 -238 -254 0.34", "O 166 (In3Zn) 2.67 -2.22 1.68 1.56 1.77 0.32", "O 111 (In2Ga) 2.77 4.96 5.45 5.10 5.70 0.42", "O 89 (In2Ga) 2.79 5.85 6.16 5.77 6.35 0.26", "Ga 44 (4 O) 2.88 14.0 -13.2 -13.3 -13.8 0.34", "O 112 (InGa2) 3.02 5.61 4.79 4.55 4.98 0.44", "O 136 (In3Zn) 3.02 -2.60 3.20 3.02 3.23 0.61", "O 122 (In3) 3.25 3.38 3.82 3.51 4.06 0.67", "O 120 (In3Zn, was In3) 3.33 -4.01 2.66 2.51 2.88 0.84", "O 163 (In2Ga) 3.56 5.50 5.55 5.22 5.81 0.15", "O 81 (In3Zn) 3.79 -1.66 1.61 1.62 1.56 0.50", "O 143 (In2Zn) 3.80 5.35 5.26 4.87 5.54 0.55", "O 147 (In4) 3.84 -1.59 1.73 -1.63 1.85 0.94", "In 9 (6 O) 3.92 127 111 109 115 0.82"]}, "run_times": ["r²SCAN ground state, with core levels and field gradients, in VASP, 2 runs (167 to 168 atoms): 594 to 1,169 s each on 16 vCPUs (AMD EPYC).", "LAK ground state, with core levels and field gradients, in VASP (167 atoms): 763 s on 16 vCPUs (Intel Xeon).", "HSE06 ground state, with core levels and field gradients, in VASP (167 atoms): 3,173 s on 16 vCPUs (AMD EPYC)."]}